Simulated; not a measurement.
{"formula": "Cs3Ru2As3", "space_group": "P2_1/m", "property": "Mössbauer parameters", "of": {"nucleus": "99Ru"}, "method": {"name": "r²SCAN+rVV10", "program": "dft", "known_error": "In our tests its isomer shifts missed 11 measured ones by 0.06 mm/s on average, of a range of 1.9."}, "notes": ["The parameters are for atoms at rest. Velocities are for the γ ray of 89.4 keV. The coupling is eQVzz, for the excited level's tabulated quadrupole moment Q of +231 mb (Stone, IAEA, INDC(NDS)-0833, 2021).", "The isomer shift is against Ru metal, from the density at the nucleus by a straight line that is fitted to the measured shifts of 11 sites. Four of those are complex ions, which we calculated in salts of our own choice. We haven't compared this nucleus's calculated couplings with measured ones."], "structure": {"cell": {"a": 7.984, "b": 5.844, "c": 10.531, "beta": 109.13}, "sites": [["Cs", "2e", 0.0297, 0.25, 0.3988], ["Cs", "2e", 0.6551, 0.25, 0.056], ["Cs", "2e", 0.9669, 0.25, 0.8527], ["Ru", "4f", 0.4919, -0.0002, 0.3609], ["As", "2e", 0.3104, 0.25, 0.1949], ["As", "2e", 0.3385, 0.25, 0.7239], ["As", "2e", 0.6733, 0.25, 0.5369]], "relaxed_in": "r²SCAN+rVV10", "starting_structure": "a guess, made by putting other elements into another crystal's structure, and relaxing or resizing it with learned potentials"}, "values": {"sites": {"Ru": {"isomer_shift_mm_per_s": -0.38, "quadrupole_coupling_mm_per_s": -0.7, "Vzz_1e21_V_per_m2": -8.98, "asymmetry": 0.5, "Vzz_axis": "at 75° to its shortest bond (to As)"}}}, "ground_state": {"method": "r²SCAN+rVV10", "program": "dft", "energy_above_hull_meV_per_atom": 0, "magnetic_order": "none"}, "notes_on_the_results": {"notes": ["By Löwdin's projections, Ru's d orbitals hold 7.37 electrons, and dxy + dx²−y² − (dxz + dyz)/2 − dz² is −0.16, with z along the axis of Vzz. These counts move charge from anions to cations, so they compare only between sites with like neighbours, and to about 0.03 electron. A positive imbalance makes Vzz more positive, but uneven p orbitals, which aren't counted, often outweigh it."]}, "run_times": {"this_property": ["r²SCAN+rVV10 single point with electric field gradients, 2 runs (16 atoms): 50 s (420 k-points) and 73 s (210 k-points) on 16 vCPUs (Intel Xeon).", "r²SCAN+rVV10 single point (16 atoms, 210 k-points): 2.6 min on 16 vCPUs (Intel Xeon).", "Together these used 75 vCPU-minutes."]}}